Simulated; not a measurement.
{"formula": "NiP4", "space_group": "C2/c", "property": "band gap", "method": {"name": "HSE06, without phonons or spin–orbit coupling", "program": "dft", "known_error": "In our tests HSE06 closed several narrow gaps, of up to 0.3 eV, and an optical one of 0.75 eV. A zero can also be false where the real crystal has a lower symmetry."}, "structure": {"cell": {"a": 5.163, "b": 10.501, "c": 6.096, "beta": 111.22}, "sites": [["Ni", "4e", 0, 0.0847, 0.25], ["P", "8f", 0.2291, 0.2646, 0.8136], ["P", "8f", 0.2301, 0.4271, 0.3304]], "relaxed_in": "r²SCAN", "starting_structure": "a calculated one from the Alexandria database"}, "values": {"band_gap_eV": 0.0}, "ground_state": {"method": "r²SCAN", "program": "dft", "energy_above_hull_meV_per_atom": 70, "band_gap_eV": 0.0, "magnetic_order": "none"}, "notes_on_the_results": {"notes": ["The remaining notes are on the crystal's structure and ground state.", "Another structure of this formula, one from Alexandria in space group P2_1/c, lies 28 meV per atom below the crystal."]}, "run_times": {"this_property": ["HSE06 single point with band energies (10 atoms, 108 k-points, bands at 9 k-points): 32 s on 16 vCPUs (Intel Xeon)."]}}